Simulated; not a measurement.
{"formula": "LaMg10Ag2", "space_group": "Fmmm", "property": "orbital make-up of the electronic states", "method": {"name": "r²SCAN, with Löwdin's projections of the states", "program": "our DFT code", "known_error": "In our tests on 61 crystals, our DFT code and VASP agreed within 0.05 eV on a centre and 1 point on a share nine times in ten, but another choice of orbitals often changes a share by 10 to 60% of itself, and typically moves a centre by 0.1 eV, or by 0.3 for an early metal's d and 0.7 for a metal's p."}, "notes": ["Our DFT code projects the states on free atoms' orbitals, made orthogonal by Löwdin's method, and our own script averages over energy, so counts and shares are approximate.", "A shell's centre is the mean energy of the middle 80% of its filled states, over all its element's atoms, and its marks are the means around their 10% and 90% points. Its count includes its share of the bonds, so a formally empty shell has one too.", "Energies are from the Fermi level, and states are counted down to −12 eV, or −17 for La 5d. A shell may have gaps between its marks, so its centre is a mean and needn't be a level. Weight in a distant band can pull a mark far out, and the centre too.", "Densities of states are of both spins, and are converged to about 5%, except beside narrow peaks and in dips. Those at the Fermi level are averaged over about 0.1 eV, so beside a steep edge they take in its tail.", "The d shell of La is wide enough to take in part of the neighbours' states, so its weight in the filled states and at the Fermi level can be too high.", "The f shell of La is empty in the free atom, so its count is mixed in from other states, and its weight in the filled states and at the Fermi level depends much on the projection."], "caution": "Some of these results are doubtful; see the notes after them.", "values": {"filled_shells": {"La 5d": {"electrons_per_atom": 3.2, "centre_eV": -1.14, "lower_mark_eV": -3.6, "upper_mark_eV": -0.2}, "La 4f": {"electrons_per_atom": 0.1, "centre_eV": -0.88, "lower_mark_eV": -3.1, "upper_mark_eV": -0.1}, "Ag 4d": {"electrons_per_atom": 9.9, "centre_eV": -5.18, "lower_mark_eV": -5.8, "upper_mark_eV": -4.4}}, "states_at_the_fermi_level_per_eV_per_atom": 0.49, "mean_states_per_eV_per_atom_in_ranges_from_the_fermi_level": {"−1.5 to 0 eV": 0.48, "−0.3 to 0 eV": 0.58, "0 to 0.3 eV": 0.37, "0 to 1.5 eV": 0.39}, "shares_at_the_fermi_level_percent": {"La 5d": 27, "La 4f": 2, "Ag 4d": 1, "the rest": 71}, "states_at_the_fermi_level_per_eV_per_atom_of_its_element": {"La 5d": 1.68, "La 4f": 0.098, "Ag 4d": 0.037}}, "structure": {"cell": {"a": 5.704, "b": 14.333, "c": 14.404}, "sites": [["La", "4a", 0, 0, 0], ["Mg", "8e", 0.25, 0.25, 0], ["Mg", "16m", 0, 0.1037, 0.3875], ["Mg", "16m", 0, 0.1687, 0.1803], ["Ag", "8d", 0.25, 0, 0.25]], "relaxed_in": "r²SCAN", "starting_structure": "a calculated one from the Alexandria database"}, "ground_state": {"method": "r²SCAN", "program": "our DFT code", "energy_above_hull_meV_per_atom": 9, "magnetic_order": "none"}, "notes_on_the_results": {"notes": ["Within 1.5 eV of the Fermi level the density of states, per eV and atom and averaged over about 0.1 eV, is highest (0.75) at the upper end of that range. Within 1.5 eV of the Fermi level it is lowest (0.32) at +0.30 eV.", "The rest of the states lies in shells that aren't named, such as most elements' outer s, or in no orbital, as between the atoms. At the Fermi level it is so large that the named shells are a poor description. Most metals' empty p shells aren't projected on, so their neighbours' counts and shares take in part of that weight."]}, "run_times": {"this_property": ["Our DFT code, r²SCAN single point with density of states (13 atoms, 7×7×7 k-mesh, 13×13×13 k-mesh for the density of states): 48 s on 16 vCPUs (AMD EPYC)."]}}